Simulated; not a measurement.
{"formula": "TlAgZrTeSeS", "space_group": "P2_1/m", "property": "electric field gradients and quadrupole couplings", "method": {"name": "r²SCAN+rVV10", "program": "dft", "known_error": "In our tests on 74 crystals, 83 quadrupole couplings of various elements lay typically 10% from the measured ones, and within 25% four times in five, though small ones can be far off."}, "notes": ["The gradients are for atoms at rest. Vzz is the tensor's principal value of largest size. A coupling is the size of eQVzz/h, for the isotope's tabulated quadrupole moment Q (Stone, IAEA, INDC(NDS)-0833, 2021).", "Spin–orbit coupling is left out, which can move the gradients at and beside Tl and Te. In our tests it moved some heavy elements' by next to nothing, and Bi's in Bi₂Se₃ by over half.", "We haven't compared a gradient at Tl with measurement, so the known error doesn't cover it.", "The remaining notes are on the crystal's structure and ground state.", "r²SCAN+rVV10 puts Cu's and Ag's filled d levels too high, so such a compound's gap is typically 0.6 to 1.1 eV too narrow, and can close."], "caution": "Some of these results are doubtful; see the notes after them.", "values": {"sites": {"Tl": {"Vzz_1e21_V_per_m2": -3.52, "asymmetry": 0.8}, "Ag": {"Vzz_1e21_V_per_m2": 0.43, "asymmetry": 0.91}, "Zr": {"Vzz_1e21_V_per_m2": 3.41, "asymmetry": 0.93, "isotope": "91Zr", "quadrupole_coupling_size_MHz": 14.5, "highest_NQR_line_MHz": 3.88}, "Te": {"Vzz_1e21_V_per_m2": 20.1, "asymmetry": 0.07}, "Se": {"Vzz_1e21_V_per_m2": 11.3, "asymmetry": 0.38}, "S": {"Vzz_1e21_V_per_m2": -1.72, "asymmetry": 0.43, "Vzz_axis": "towards a neighbouring Zr", "isotope": "33S", "quadrupole_coupling_size_MHz": 2.89, "highest_NQR_line_MHz": 1.49}}}, "structure": {"cell": {"a": 8.329, "b": 3.939, "c": 9.866, "beta": 108.87}, "sites": [["Tl", "2e", 0.2322, 0.25, 0.2516], ["Ag", "2e", 0.0723, 0.25, 0.6058], ["Zr", "2e", 0.6755, 0.25, 0.1471], ["Te", "2e", 0.7115, 0.25, 0.4483], ["Se", "2e", 0.1097, 0.25, 0.8792], ["S", "2e", 0.5384, 0.25, 0.8716]], "relaxed_in": "r²SCAN+rVV10", "starting_structure": "a calculated one from the Open Quantum Materials Database"}, "ground_state": {"method": "r²SCAN+rVV10", "program": "dft", "energy_above_hull_meV_per_atom": 12, "magnetic_order": "none"}, "notes_on_the_results": {"notes": ["By Löwdin's projections, S's p orbital along the axis of Vzz holds 1.58 electrons, and the two across it 1.55 each on average. These counts move charge from anions to cations, so they compare only between sites with like neighbours, and to about 0.03 electron. In our tests an imbalance of under 0.2 electron followed the gradient poorly.", "At Tl, Ag, Zr, Te and Se, a coarser mesh of k-points may change the gradient by up to a quarter, or by 0.04 × 10²¹ V/m² where it is small.", "Where the asymmetry is near 1, Vzz's sign and axis say little."]}, "run_times": {"this_property": ["r²SCAN+rVV10 single point with electric field gradients, 2 runs (12 atoms): 21 s (280 k-points) and 23 s (630 k-points) on 16 vCPUs.", "r²SCAN+rVV10 single point (12 atoms, 280 k-points): 36 s on 16 vCPUs (Intel Xeon).", "Together these used 21 vCPU-minutes."]}}